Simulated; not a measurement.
{"formula": "Ru2ZrSn", "space_group": "P4/mmm", "property": "band gap", "method": {"name": "HSE06, without phonons or spin–orbit coupling, but for the values that name the coupling", "program": "dft", "known_error": "In our tests HSE06 closed several narrow gaps, of up to 0.3 eV, and an optical one of 0.75 eV. A zero can also be false where the real crystal has a lower symmetry."}, "structure": {"cell": {"a": 4.481, "c": 3.317}, "sites": [["Ru", "2e", 0, 0.5, 0.5], ["Zr", "1a", 0, 0, 0], ["Sn", "1c", 0.5, 0.5, 0]], "relaxed_in": "r²SCAN", "starting_structure": "a calculated one from the Open Quantum Materials Database"}, "values": {"band_gap_eV": 0.0, "band_gap_with_spin_orbit_eV": 0.0}, "ground_state": {"method": "r²SCAN", "program": "dft", "energy_above_hull_meV_per_atom": 73, "band_gap_eV": 0.0, "band_gap_with_spin_orbit_eV": 0.0, "magnetic_order": "none"}, "notes_on_the_results": {"notes": ["The valence and conduction bands overlap, by at least 0.24 eV.", "When HSE06 is made self-consistent with spin–orbit coupling, any gap is still under 0.05 eV.", "The remaining notes are on the crystal's structure and ground state.", "The crystal lies 73 meV per atom above another structure of this formula, one from the Materials Project in space group Fm-3m."]}, "run_times": {"this_property": ["HSE06 single point with band energies (4 atoms, 250 k-points, bands at 7 k-points): 18 s on 16 vCPUs (Intel Xeon).", "HSE06+SOC single point with band energies (4 atoms, 250 k-points, bands at 2 k-points): 55 s on 16 vCPUs (Intel Xeon).", "Together these used 19 vCPU-minutes."]}}